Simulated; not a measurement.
{"formula": "Rb3Sc3HfSe8", "space_group": "R-3m", "property": "band gap", "method": {"name": "HSE06, without phonons or spin–orbit coupling, but for the values that name the coupling", "program": "dft", "known_error": "In our tests on 150 semiconductors to which it gave 1 to 4 eV, HSE06 missed the measured gap by 0.3 eV on average, and was up to about 1 eV too narrow in ionic ones."}, "notes": ["The change that spin–orbit coupling makes to the gap is from HSE06 made self-consistent with it.", "In our tests on 16 gaps under 4 eV, HSE06 with the coupling was 0.2 eV narrower than measured on average, and it can be 1 eV narrower in an ionic crystal."], "values": {"band_gap_eV": 1.96, "gap_type": "direct", "valence_top_at": "Γ", "conduction_bottom_at": "Γ", "least_direct_gap_eV": 1.96, "band_gap_with_spin_orbit_eV": 1.79, "least_direct_gap_with_spin_orbit_eV": 1.79}, "structure": {"cell": {"a": 7.829, "c": 24.024}, "sites": [["Rb", "9d", 0.5, 0, 0.5], ["Sc", "9e", 0.5, 0, 0], ["Hf", "3a", 0, 0, 0], ["Se", "6c", 0, 0, 0.2711], ["Se", "18h", 0.1652, 0.8348, 0.0623]], "relaxed_in": "r²SCAN+rVV10", "starting_structure": "a calculated one from the Alexandria database"}, "ground_state": {"method": "r²SCAN+rVV10", "program": "dft", "energy_above_hull_meV_per_atom": 2, "band_gap_eV": 1.44, "band_gap_with_spin_orbit_eV": 1.29, "magnetic_order": "none"}, "run_times": {"this_property": ["HSE06 single point with band energies (15 atoms, 50 k-points, bands at 2 k-points): 50 s on 16 vCPUs (Intel Xeon).", "HSE06 single point (15 atoms, 16 k-points): 21 s on 16 vCPUs (Intel Xeon).", "HSE06+SOC single point (15 atoms, 16 k-points): 89 s on 32 vCPUs (Intel Xeon).", "Together these used 66 vCPU-minutes."]}}